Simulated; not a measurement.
{"formula": "Ru5Ir7", "space_group": "Cm", "property": "Mössbauer parameters", "of": {"nucleus": "193Ir"}, "method": {"name": "r²SCAN", "program": "dft", "known_error": "These runs use's own PAW data, which differ from the ground state's."}, "notes": ["Spin–orbit coupling is left out, which can move the gradients at and beside Ir. In our tests it moved some heavy elements' by next to nothing, and Bi's in Bi₂Se₃ by over half.", "Where the asymmetry is near 1, the signs and Vzz's axis say little."], "caution": "Some of these results are doubtful; see the notes after them.", "structure": {"cell": {"a": 11.45, "b": 3.815, "c": 8.541, "beta": 116.53}, "sites": [["Ru", "2a", 0, 0, 0], ["Ru", "2a", 0.0819, 0, 0.7535], ["Ru", "2a", 0.169, 0, 0.5045], ["Ru", "2a", 0.4182, 0, 0.7535], ["Ru", "2a", 0.8333, 0, 0.5049], ["Ir", "2a", 0.2506, 0, 0.2564], ["Ir", "2a", 0.3352, 0, 0.0024], ["Ir", "2a", 0.5008, 0, 0.5057], ["Ir", "2a", 0.5847, 0, 0.254], ["Ir", "2a", 0.6641, 0, 0.0009], ["Ir", "2a", 0.7507, 0, 0.7516], ["Ir", "2a", 0.9176, 0, 0.2534]], "relaxed_in": "r²SCAN", "starting_structure": "a calculated one from the Alexandria database"}, "values": {"sites": {"Ir1": {"isomer_shift_mm_per_s": 0.45, "quadrupole_splitting_mm_per_s": 0.29, "Vzz_1e21_V_per_m2": 1.83, "asymmetry": 0.47, "Vzz_axis": "at 30° to its shortest bond (to Ru)"}, "Ir2": {"isomer_shift_mm_per_s": 0.43, "quadrupole_splitting_mm_per_s": 0.16}, "Ir3": {"isomer_shift_mm_per_s": 0.67, "quadrupole_splitting_mm_per_s": -0.27, "Vzz_1e21_V_per_m2": -1.73, "asymmetry": 0.21, "Vzz_axis": "at 38° to its shortest bond (to Ru)"}, "Ir4": {"isomer_shift_mm_per_s": 0.53, "quadrupole_splitting_mm_per_s": 0.32, "Vzz_1e21_V_per_m2": 1.97, "asymmetry": 0.53, "Vzz_axis": "at 89° to its shortest bond (to Ir)"}, "Ir5": {"isomer_shift_mm_per_s": 0.54, "quadrupole_splitting_mm_per_s": 0.08}, "Ir6": {"isomer_shift_mm_per_s": 0.76, "quadrupole_splitting_mm_per_s": -0.37, "Vzz_1e21_V_per_m2": -2.42, "asymmetry": 0.08, "Vzz_axis": "at 50° to its shortest bond (to Ru)"}, "Ir7": {"isomer_shift_mm_per_s": 0.35, "quadrupole_splitting_mm_per_s": 0.25, "Vzz_1e21_V_per_m2": 1.43, "asymmetry": 0.95, "Vzz_axis": "at 69° to its shortest bond (to Ir)"}}, "mean_isomer_shift_mm_per_s": 0.53}, "ground_state": {"method": "r²SCAN", "program": "dft", "energy_above_hull_meV_per_atom": 22, "magnetic_order": "none"}, "notes_on_the_results": {"notes": ["The parameters are for atoms at rest. Velocities are for the γ ray of 73 keV. The splitting has the sign of eQVzz, for the ground level's tabulated quadrupole moment Q of +751 mb (Stone, IAEA, INDC(NDS)-0833, 2021). A site's number counts its element's sites in the structure's order.", "At Ir1, a coarser mesh of k-points changes the quadrupole splitting by 0.04 mm/s.", "At Ir2, a coarser mesh of k-points changes the quadrupole splitting by 0.06 mm/s.", "So its gradient, in 10²¹ V/m², isn't given as a value: Vzz = +0.99 at 46° to its shortest bond (to Ru) and η = 0.55.", "At Ir3, a coarser mesh of k-points changes the quadrupole splitting by 0.04 mm/s.", "At Ir4, a coarser mesh of k-points changes the quadrupole splitting by 0.05 mm/s.", "At Ir5, a coarser mesh of k-points changes the quadrupole splitting by 0.05 mm/s.", "So its gradient, in 10²¹ V/m², isn't given as a value: Vzz = +0.50 at 26° to its shortest bond (to Ru) and η = 0.59.", "At Ir6, a coarser mesh of k-points changes the quadrupole splitting by 0.02 mm/s.", "At Ir7, a coarser mesh of k-points changes the quadrupole splitting by 0.06 mm/s.", "By Löwdin's projections in the DFT code, Ir1's d orbitals hold 7.84 electrons, and dxy + dx²−y² − (dxz + dyz)/2 − dz² is 0.00, with z along the axis of Vzz; Ir4's d orbitals hold 7.83 electrons, and dxy + dx²−y² − (dxz + dyz)/2 − dz² is 0.00, with z along the axis of Vzz; Ir6's d orbitals hold 7.81 electrons, and dxy + dx²−y² − (dxz + dyz)/2 − dz² is 0.00, with z along the axis of Vzz. These counts move charge from anions to cations, so they compare only between sites with like neighbours, and to about 0.03 electron. A positive imbalance makes Vzz more positive, but uneven p orbitals, which aren't counted, often outweigh it.", "The isomer shift is against Ir metal, from the density at the nucleus by a straight line that is fitted to the measured shifts of 7 sites. So few sites make the known error itself unsure, and five of them are complex ions, which we calculated in salts of our own choice."]}, "run_times": {"this_property": ["r²SCAN single point with electric field gradients (12 atoms, 1,152 k-points): 78 s on 16 vCPUs (Intel Xeon).", "r²SCAN single point with electric field gradients on a coarser k-mesh as a check (12 atoms, 525 k-points): 60 s on 4 vCPUs (Intel Xeon).", "r²SCAN single point (12 atoms, 525 k-points): 34 s on 16 vCPUs (AMD EPYC).", "Together these used 34 vCPU-minutes."]}}